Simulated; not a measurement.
{"formula": "RbRh5S8", "space_group": "C2/m", "property": "band gap", "method": {"name": "HSE06, without phonons or spin–orbit coupling, but for the values that name the coupling", "program": "dft", "known_error": "In our tests on 13 compounds of Ru, Rh or Os without moments, to which it gave under 2.3 eV, HSE06's gap was always wider than the measured one, by 0.35 eV on average."}, "notes": ["HSE06's band edges were sought on its k-mesh, at points where the ground state's bands lie at or near their edges, and where its own levels pointed to a narrower gap. So a place that symmetry doesn't fix is usually taken from those bands, and is only rough.", "Coordinates of k are in the reciprocal axes of the conventional cell."], "values": {"band_gap_eV": 1.43, "gap_type": "indirect", "valence_top_at": "zone-boundary point k = (1, 0, −0.5)", "conduction_bottom_at": "near k = (0.4, 0.4, 0.3)", "least_direct_gap_eV": 1.74, "least_direct_gap_at": "near k = (1, 0.1, −0.5)", "band_gap_with_spin_orbit_eV": 1.43}, "structure": {"cell": {"a": 18.148, "b": 3.513, "c": 8.642, "beta": 106.42}, "sites": [["Rb", "2a", 0, 0, 0], ["Rh", "2d", 0, 0.5, 0.5], ["Rh", "4i", 0.1589, 0, 0.4688], ["Rh", "4i", 0.2023, 0, 0.8281], ["S", "4i", 0.0785, 0, 0.6334], ["S", "4i", 0.2622, 0, 0.3457], ["S", "4i", 0.3242, 0, 0.017], ["S", "4i", 0.4149, 0, 0.669]], "relaxed_in": "r²SCAN", "starting_structure": "a calculated one from the Alexandria database"}, "ground_state": {"method": "r²SCAN", "program": "dft", "energy_above_hull_meV_per_atom": 0, "band_gap_eV": 0.68, "magnetic_order": "none"}, "notes_on_the_results": {"notes": ["Spin–orbit coupling doesn't change the gap in r²SCAN on this structure, and so is taken not to change HSE06's."]}, "run_times": {"this_property": ["HSE06 single point with band energies (14 atoms, 80 k-points, bands at 6 k-points): 30 s on 16 vCPUs (AMD EPYC).", "r²SCAN+SOC single point with band energies (14 atoms, 64 k-points, with a search for the band edges over many further k-points): 16 s on 16 vCPUs (AMD EPYC).", "Together these used 12 vCPU-minutes.", "Of these, the runs added for a study of the band edges with spin–orbit coupling (methods run: r²SCAN+SOC) used 4.3 vCPU-minutes.", "A calculation may also rest on runs that weren't added for it."]}}